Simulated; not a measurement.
{"formula": "Sr3Co2CmO8", "space_group": "Cm", "property": "relaxed structure and formation energy", "method": {"name": "r²SCAN+U (U = 2.3 eV on Co)", "program": "dft", "known_error": "On oxides and halides with a U in our tests, it missed measured formation enthalpies by 0.03 eV per atom and volumes by 1% on average."}, "notes": ["DFT took every step of the relaxation. No distortion of lower symmetry was looked for, except any that an order of spins or orbitals brings, so the crystal may be unstable against one.", "The values with spin–orbit coupling rest on a further run, with no atom moved and the spins started along c. All the others leave it out. With Pa to Cm we haven't tested the coupling's effect on the formation energy against measurement, and it can differ much between functionals and between programs.", "The hull is built from a list of measured and predicted phases of these elements, in the same method. Most of those were relaxed by a learned potential and then loosely by DFT, which in a few left the potential's cell as it was.", "The energies of the metals with a U, and of O₂, F₂ and Cl₂, each have a shift that is fitted to measured formation enthalpies.", "The density takes Cm's mass number as 247.", "The states at the Fermi level are averaged over about 0.1 eV.", "A label such as Sr1 counts that element's sites, in the structure's order.", "Nearly all the compounds of Cm from which the hull is built are copies of like elements' compounds, so a missing competing phase is likelier than usual.", "Curium has no stable isotope, so this crystal is radioactive.", "r²SCAN+U can choose the wrong magnetic order, or give one to a crystal that really has none.", "With a U, an order of the d orbitals can distort a crystal far more than it really does."], "caution": "Some of these results are doubtful; see the notes after them.", "values": {"formation_energy_eV_per_atom": -2.463, "energy_above_hull_meV_per_atom": 19, "band_gap_eV": 0.0, "states_at_fermi_level_per_eV_per_atom": 0.06, "unenhanced_sommerfeld_coefficient_mJ_per_K2_per_mol_of_atoms": 0.13, "density_g_per_cm3": 7.05, "volume_Å3_per_atom": 12.72, "magnetic_order": "ferromagnetic", "kind_of_order_is_decided_in_this_method": true, "net_moment_μB_per_formula_unit": 10.0, "formation_energy_with_spin_orbit_eV_per_atom": -2.458, "band_gap_with_spin_orbit_eV": 0.0, "states_at_fermi_level_with_spin_orbit_per_eV_per_atom": 0.08, "dimensions_of_bonding": 3, "is_polar": true, "nearest_neighbours_Å": {"Co–O": 1.9, "Cm–O": 2.37, "Sr–O": 2.43}, "neighbours": {"Sr1, Sr2 and Sr3": "9 O at 2.43 to 2.80 Å", "Co1 and Co2": "6 O at 1.90 to 2.05 Å [CoO₆ octahedron, angles 86 to 93°]", "Cm": "9 O at 2.37 to 2.95 Å", "O1": "1 Co at 1.90 Å and 5 Sr at 2.44 to 2.78 Å", "O2": "1 Co at 1.94 Å, 3 Sr (1 at 2.43, 1 at 2.66 and 1 at 2.77 Å) and 2 Cm at 2.70 Å", "O3": "1 Co at 2.05 Å, 1 Cm at 2.37 Å and 4 Sr (1 at 2.66, 2 at 2.71 and 1 at 2.80 Å)", "O4": "1 Co at 1.96 Å, 3 Sr (1 at 2.45 and 2 at 2.70 Å) and 2 Cm at 2.49 and 2.95 Å", "O5 and O6": "2 Co at 1.91 to 1.92 Å (172 to 178° apart), 1 Cm at 2.47 Å and 3 Sr at 2.56 to 2.67 Å"}, "shortest_distances_of_other_pairs_Å": {"Co–Cm": 3.11, "Sr–Co": 3.17, "Sr–Cm": 3.43, "Sr–Sr": 3.47, "Co–Co": 3.81}, "lowest_mixture_of_other_formulas": [{"formula": "Sr2CmO4", "space_group": "Pbam", "share_of_atoms": 0.5, "formation_energy_eV_per_atom": -3.133, "structure_is_by_analogy": true}, {"formula": "SrCo2O4", "space_group": "Pmmn", "share_of_atoms": 0.5, "formation_energy_eV_per_atom": -1.83, "structure_is_by_analogy": true}], "energy_above_that_mixture_meV_per_atom": 19}, "structure": {"cell": {"a": 12.217, "b": 5.383, "c": 5.416, "beta": 90.1}, "sites": [["Sr", "2a", 0, 0, 0], ["Sr", "2a", 0.2123, 0, 0.5012], ["Sr", "2a", 0.4963, 0, 0.5061], ["Co", "2a", 0.3578, 0, 0.0011], ["Co", "2a", 0.8569, 0, 0.5023], ["Cm", "2a", 0.7192, 0, 0.0177], ["O", "2a", 0.0122, 0, 0.5126], ["O", "2a", 0.1987, 0, 0.0118], ["O", "2a", 0.5256, 0, 0.9928], ["O", "2a", 0.6966, 0, 0.4748], ["O", "4b", 0.3471, 0.2568, 0.7595], ["O", "4b", 0.3561, 0.2538, 0.247]], "relaxed_in": "r²SCAN+U (U = 2.3 eV on Co)", "before_relaxation": {"source": "a guess, made by putting other elements into another crystal's structure, with its cell estimated from like compounds, by learned potentials and a fit to DFT's volumes", "space_group": "Amm2", "cell": {"a": 5.295, "b": 5.267, "c": 12.398}, "sites": [["Sr", "2a", 0, 0, 0], ["Sr", "2a", 0, 0, 0.2909], ["Sr", "2b", 0.5, 0, 0.4988], ["Co", "2a", 0, 0, 0.6441], ["Co", "2b", 0.5, 0, 0.1437], ["Cm", "2b", 0.5, 0, 0.7824], ["O", "2a", 0, 0, 0.488], ["O", "2a", 0, 0, 0.8038], ["O", "2b", 0.5, 0, 0.3058], ["O", "2b", 0.5, 0, 0.9657], ["O", "8f", 0.2509, 0.2433, 0.6491]]}}, "notes_on_the_results": {"notes": ["Two compounds that might be among its lowest competing phases, Co₃Cm₄O₁₀ (structure by analogy, space group P2_1/c, with 68 atoms in its primitive cell) and SrCo₂Cm₂O₇ (structure by analogy, space group P4_2/mnm, with 48 atoms in its primitive cell), went uncalculated, so the energy above the hull may be too low.", "The crystal's relaxation began in space group Amm2 with 14 atoms in the primitive cell, and didn't keep that symmetry.", "Through its 9 O, Sr1 shares faces with 4 Sr, 4 Co and 1 Cm, edges with 2 Sr and 2 Cm, and corners with 8 Sr and 1 Co. Through its 9 O, Sr2 shares faces with 1 Sr, 4 Co and 4 Cm, edges with 4 Sr, and corners with 8 Sr and 1 Co. Through its 9 O, Sr3 shares faces with 5 Sr and 4 Co, edges with 2 Sr and 2 Cm, and corners with 4 Sr, 1 Co and 4 Cm. Through its 6 O, Co1 shares faces with 6 Sr and 2 Cm, and corners with 1 Sr, 4 Co (Co–O–Co 172 to 178°) and 1 Cm. Through its 6 O, Co2 shares faces with 6 Sr and 2 Cm, and corners with 2 Sr and 4 Co (Co–O–Co 172 to 178°). Through its 9 O, Cm shares faces with 5 Sr and 4 Co, edges with 4 Sr, and corners with 4 Sr, 1 Co and 4 Cm.", "The formation energy is relative to fcc Sr (ferromagnetic in r²SCAN, unlike the real metal; the moments lower that metal by about 8 meV per Sr atom), Co's fitted energy, antiferromagnetic distorted double hcp Cm and O₂'s fitted energy.", "No other structure of this formula was found to lie lower.", "Occupations of the d shells' natural orbitals, out of 1 for each spin, with U = 2.3 eV on Co: Co2, majority 1.00 × 3, 0.77, 0.66 and minority 0.99 × 2, 0.32, 0.24, 0.15; Co1, majority 1.00 × 3, 0.78, 0.69 and minority 0.99 × 2, 0.27, 0.26, 0.14.", "The electrons with a U may settle in several states, and this is the lowest that a search found in this cell. The orbitals with a U have less symmetry than the starting structure, and the atoms were free to follow.", "The crystal comes out as a metal with its U, which suits insulators: a U favours moments, and an order of charges or orbitals that would open a gap can be missed."]}, "run_times": {"relaxation_and_ground_state": ["r²SCAN+U single point, 26 runs (14 atoms, spin-polarised): from 23 s (36 k-points, light settings) to 8.5 min (160 k-points, light settings) on 4 vCPUs (Intel Xeon), summing to 85 min.", "r²SCAN+U single point, 40 runs (spin-polarised): from 30 s (28 atoms, 72 k-points, light settings) to 5.1 min (28 atoms, 80 k-points, light settings) on 16 vCPUs, summing to 82 min.", "r²SCAN+U search for the lowest filling of the orbitals, 5 runs (14 atoms, spin-polarised, light settings): from 52 s (18 k-points) to 10 min (3×3×3 k-mesh) on 4 vCPUs (Intel Xeon), summing to 26 min.", "r²SCAN+U relaxation, 8 runs (14 atoms, spin-polarised): from 89 s (120 k-points, 2 steps) to 39 min (200 k-points, 14 steps) on 16 vCPUs, summing to 1.9 h.", "r²SCAN+U relaxation, with its SCF unconverged (14 atoms, 200 k-points, spin-polarised, 6 steps): 17 min on 16 vCPUs (Intel Xeon).", "r²SCAN+U single point with band energies, 2 runs (14 atoms, 480 k-points, spin-polarised): 4.1 min (bands at 22 k-points) and 4.5 min (bands at 320 k-points) on 16 vCPUs (Intel Xeon).", "r²SCAN+U single point with density of states (14 atoms, 147 k-points, 1,176-point k-mesh for the density of states, spin-polarised): 2.3 min on 16 vCPUs (Intel Xeon).", "r²SCAN+U+SOC single point with density of states (14 atoms, 147 k-points, 1,176-point k-mesh for the density of states): 14 min on 16 vCPUs (Intel Xeon).", "Together these used 71 vCPU-hours."]}}